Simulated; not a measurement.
{"formula": "Ho3CuGeS7", "space_group": "P6_3", "property": "effective masses", "method": {"name": "r²SCAN without spin–orbit coupling or phonons, as the bare bands' conductivity masses, averaged over each edge's carriers at 300 K", "program": "Our DFT code and BoltzTraP2 26.3.1", "known_error": "We have no test with 4f electrons in the core, and in our tests against HSE06 with spin–orbit coupling, r²SCAN's mean masses were 8% off for the electrons of 12 semiconductors and 13% off for the holes of nine, which were mostly too light."}, "notes": ["A carrier's mass is the harmonic mean over directions.", "The distance to the next band is the least at one k-point, among the states within 0.1 eV of the edge.", "Real 4f levels, which are left out, can lie within the gap, and then take the place of a band edge.", "Coordinates of k are in the reciprocal axes of the conventional cell.", "The remaining notes are on the crystal's structure and ground state.", "Ho is calculated as trivalent, with its 4f electrons held in the core, so their moment and levels are left out. Its PAW file is pslibrary's, regenerated with an added f projector that was set by agreement with VASP.", "r²SCAN puts Cu's and Ag's filled d levels too high, so such a compound's gap is typically 0.6 to 1.1 eV too narrow, and can close."], "structure": {"cell": {"a": 9.761, "c": 5.861}, "sites": [["Ho", "6c", 0.1385, 0.3588, 0], ["Cu", "2a", 0, 0, 0.4235], ["Ge", "2b", "1/3", "2/3", 0.5808], ["S", "2b", "1/3", "2/3", 0.2062], ["S", "6c", 0.0971, 0.5751, 0.7412], ["S", "6c", 0.1042, 0.2598, 0.4477]], "relaxed_in": "r²SCAN", "starting_structure": "a calculated one from the Materials Project"}, "values": {"electron_mass_mₑ": 0.71, "electron_masses_by_direction_mₑ": {"in the ab plane": 1.0, "along c": 0.44}, "electron_density_of_states_mass_mₑ": 1.2, "effective_density_of_conduction_states_at_300_K_per_cm3": 3.1e+19, "conduction_bottom_at": "near k = (0, 0, 0.33)", "distance_to_the_next_conduction_band_eV": 0.41, "hole_mass_mₑ": 1.2, "hole_masses_by_direction_mₑ": {"in the ab plane": 0.9, "along c": 3.1}, "hole_density_of_states_mass_mₑ": 2.0, "effective_density_of_valence_states_at_300_K_per_cm3": 6.9e+19, "valence_top_at": "near k = (0, 0, 0.33)", "distance_to_the_next_valence_band_eV": 0.0}, "ground_state": {"method": "r²SCAN", "program": "our DFT code", "energy_above_hull_meV_per_atom": 0, "magnetic_order_without_4f_moments": "none"}, "run_times": {"this_property": ["Our DFT code, r²SCAN single point with band energies, 6 runs (24 atoms, 36 k-points): from 18 s (bands at 20 k-points) to 99 s (bands at 320 k-points) on 16 vCPUs (AMD EPYC), summing to 7.2 min.", "Our DFT code, r²SCAN single point with band energies (24 atoms, 36 k-points, bands at 2 k-points): 30 s on 4 vCPUs (AMD EPYC).", "BoltzTraP2, band interpolation and Boltzmann transport (24 atoms, 6 bands, 638 irreducible k-points): 14 s on 4 vCPUs (Intel Xeon).", "Together these used 2.0 vCPU-hours."]}}